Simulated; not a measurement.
{"formula": "Au2GaBi", "space_group": "C2/m", "property": "optical response and colour of a metal", "method": {"name": "r²SCAN", "program": "dft", "known_error": "In our tests on 21 metals, its reflectance near 633 nm missed the measured one by 4 percentage points in the median, but by 19 to 28 in copper, TiN and AuAl₂, and in an earlier test by 38 in VN."}, "notes": ["The spectrum is that of independent particles, without local fields or spin–orbit coupling. The free electrons' damping isn't calculated, but taken as 0.1 eV. The transitions between bands are smeared by 0.1 eV, and their lifetimes, which would smooth peaks and dips, are left out.", "A reflectance is a flat surface's at normal incidence, and the colour is that of its mirror reflection in daylight. They and ε are means over polarisations. The film is free-standing and has that mean ε, and the sunlight is AM1.5G. The sphere is far smaller than the wavelength, and a value for a range is a mean over photon energy.", "r²SCAN puts the filled d bands of Au too high, so any transitions from them begin too low, in a true metal by some tenths of an eV.", "The lowest plasmon is taken as the first energy at which ε₁ rises through zero with an ε₂ under 2, or under 5 if that zero is sharp. The strongest peak of energy loss can lie far higher. Over 8 eV ε₁ often grazes zero, so the plasmon can be many eV wide, and another zero could have counted. Its energy hasn't been tested against measurement."], "values": {"unscreened_plasma_energy_of_free_electrons_eV": 8.24, "least_unscreened_plasma_energy_over_polarisations_eV": 7.98, "polarisation_of_plasmon_and_onset": "none, as they are those of the mean ε", "lowest_plasmon_eV": 10.44, "interband_onset_eV": null, "reflectance_percent": {"450 nm": 76, "550 nm": 78, "633 nm": 78, "650 nm": 79}, "permittivity_at_633_nm": {"ε1": -23, "ε2": 20}, "interband_ε2": {"0.5 eV": 64, "0.75 eV": 63, "1 eV": 55, "1.25 eV": 42, "1.5 eV": 29, "2 eV": 19, "3 eV": 9.1, "5 eV": 4.1}, "plasmonic_quality_−ε1/ε2_at_633_nm": 1.2, "colour_CIELAB": {"L*": 91, "a*": -1, "b*": 1, "C*": 2}, "sunlight_absorbed_by_an_opaque_piece_percent": 19, "daylight_through_a_10_nm_film_percent": 17, "width_of_hyperbolic_range_eV": 0.0, "absorption_of_a_small_sphere_in_water_um2_per_um3": {"400 to 700 nm": 10, "700 to 1350 nm": 1.9}, "mean_interband_ε2_from_800_to_2500_nm": 51}, "structure": {"cell": {"a": 7.595, "b": 3.73, "c": 6.389, "beta": 106.42}, "sites": [["Au", "4i", 0.2631, 0, 0.8038], ["Ga", "2a", 0, 0, 0], ["Bi", "2d", 0, 0.5, 0.5]], "relaxed_in": "r²SCAN", "starting_structure": "a calculated one from the Alexandria database"}, "ground_state": {"method": "r²SCAN", "program": "dft", "energy_above_hull_meV_per_atom": 62, "magnetic_order": "none"}, "notes_on_the_results": {"notes": ["The free electrons' plasma energy is 8.24 eV (8.4 at 7° from c, 8.3 along b and 8.0 nearly perpendicular to the bc plane). With the transitions between bands, the lowest plasmon lies at 10.44 eV, where the mean ε₁ rises through zero and ε₂, with the free electrons' part, is 1.3.", "The mean ε₂ of the transitions between bands is already over 1 at 0.3 eV, the lowest energy that is looked at, so no onset is given. A clear window, in which it stays under 1 just above the plasmon, is looked for only where the plasmon lies under 5 eV.", "At 633 nm, depending on the polarisation, the reflectance runs from 74 to 82%, a contrast of 8 points.", "The absorption of a small sphere of it in water has no strong, clear peak between 0.5 and 5 eV, but rises to 130 μm² per μm³ by 5 eV. The sphere's plasmon needs ε₁ near −3.5 and a small ε₂."]}, "run_times": {"this_property": ["r²SCAN single point with independent-particle optics (4 atoms, 720 k-points, 180-point k-mesh for the optics, 61 bands, k·p interpolation between the k-points): 70 s on 4 vCPUs (Intel Xeon)."]}}